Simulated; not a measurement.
{"property": "core-level binding energies and their shifts (XPS)", "surface": "Ru(0001), with a quarter layer of O in hcp hollows (2×2)", "species": "What this step leaves on the surface.", "step": "Dissociative adsorption, on Ru(0001), with a quarter layer of O in hcp hollows (2×2): Pt(MeCp)Me₃ dissociates at its bond to Me", "equation": "Pt(MeCp)Me₃ → Pt(MeCp)Me₂* + Me*", "notation": "A star marks what is bound to the surface. MeCp is methylcyclopentadienyl and Me is methyl.", "molecules": ["Pt(MeCp)Me₃, trimethyl(methylcyclopentadienyl)platinum"], "structure_from": "r²SCAN+rVV10 in our DFT code relaxed it, after a search with a learned potential. In that functional the step's energy is -2.13 eV, where a negative one is downhill. That doesn't show that the step occurs, and the product may have lower forms.", "series": ["Core levels after a step on several surfaces: Pt(MeCp)Me₃ dissociates at its bond to Me, changing the surface"], "slab": "The slab was cut from the bulk crystal, with 4 atomic layers. The lowest 2 are held at the bulk's places. Here its cell has 64 Ru, 4 O, Pt, 9 C and 16 H in all, on 1.01 nm², which makes 0.99 of the added species per nm².", "definition": "A binding energy is the energy that takes one electron out of that atom's core shell, with the other electrons relaxed and the nuclei held, as in the main line of an X-ray photoelectron spectrum (XPS). It counts from the Fermi level. For a shift from a gas, the clean face's work function is added. A shift is this line less the other, so that a positive one is a higher binding energy. Its initial-state part is the change in the depth of the shell's Kohn–Sham level without a hole, and its final-state part is the rest, which is negative where the hole is better screened. Satellites, multiplets and vibrations are left out.", "method": "Plane-wave PAW DFT in VASP 6.6.1, in r²SCAN, RPBE and PBEsol, all on that one structure, with a cutoff of 450 eV, real-space projectors, Gaussian smearing of 0.15 eV, a shifted 3×3 mesh, and the Coulomb kernel cut off across the vacuum. The PAW files are Ru, O, Pt, C and H. Each energy is the difference of two self-consistent total energies, with and without the hole (ΔSCF). The hole is spherical and has no spin, and the rest of the core is frozen. The runs have no spin. The electron goes to the Fermi level. Our own classical correction, for a charge and its mirror image with the calculated dipole, takes out the repulsion of the hole's periodic images. Charges are Bader's, from critic2, and count the hole's own. They're only a rough guide to a shift, since a hole makes its atom's basin swell, and the border between two atoms of one element moves easily. So a species' gain of Bader electrons overstates what the hole draws from the slab, most of all where its atom is bonded to the surface. A bond here is a distance within about 0.4 Å of the sum of two covalent radii.", "scale": "The calculation gives only differences, so each functional is made to match one measured line of each element, which no shift depends on: Pt 4f7/2 at 71.07 eV from the Fermi level in platinum (as given by NIST Technical Note 1289); C 1s at 290.84 eV in CH4 gas (as given by Wang and Chong, 2025); Ru 3d5/2 at 280 eV from the Fermi level in ruthenium (as given by the X-Ray Data Booklet).", "known_errors": "Our lab check was on faces of metals, clean and with atoms or small molecules. r²SCAN missed 19 measured shifts of the substrate's own top atoms by 0.07 eV on average, or 20% of their mean size (RPBE by 0.06 eV and PBEsol by 0.06 eV), and by 0.1 at most, and had the right sign in 15 of the 15 of 0.2 eV or more. It missed 34 binding energies by 0.20 eV on average, or 0.05% (RPBE by 0.26 eV and PBEsol by 0.27 eV), and by 0.7 at most. In a change of those from one species or surface to another it missed by 0.29 eV, or 23% of the changes' mean size. That met our own marks. It had no case like this one, with such a species on this sort of substrate, so these values' errors may be larger. A transition metal's own line in a compound is less sure: r²SCAN missed 6 measured shifts of Ti, Cr, Fe and Co between gases by 0.45 eV on average, or 18% (HSE06 by 0.30 eV). The scale of Pt is set in a metallic crystal, and carries over to other materials less well. On such scales r²SCAN's binding energies of gases were off from measurements by -0.1 to +0.1 eV for Sn, -1.2 to -0.3 eV for Ti, -1.1 to -0.3 eV for Cr, +0.3 to +0.4 eV for Fe and +0.2 to +0.9 eV for Co (at most 0.3%), and no other element was tested. A distance between such a line and another element's has that error too, and shifts between like compounds should be surer. On the molecules by which we chose the PAW files, r²SCAN's shifts differed on average from those of all-electron PySCF, whose whole core relaxes, by 0.03 eV for Pt (2%; 3 molecules; 0.05 eV in the final-state part alone), 0.05 eV for C (1%; 10 molecules; 0.03 eV in the final-state part alone) and 0.34 eV for Ru (5%; 3 molecules; 0.07 eV in the final-state part alone). In tests on Al, Cu or Ru, a line moved by 0.02 eV on average and 0.07 at most with the holes twice as far apart, at the same coverage (6 holes, in PBEsol); by 0.01 eV on average and 0.02 at most with a finer k-mesh (6 holes, in PBEsol); by 0.04 eV on average and 0.14 at most with a cutoff of 600 eV and exact projectors (6 holes, in r²SCAN). At the top of a tall species the holes' distance moved one by 0.11 eV. No thicker slab of a metal was tested. No shift of a surface species from a free molecule was checked against measurements, and such a one also has the error of the face's vacuum level. The lines are for this coverage, and include the field of the species in the other cells. In three PBEsol tests outside metals, a quarter of the coverage moved a line by 0.14 to 0.37 eV, or 14 to 27% of the species' change to the vacuum level. A line also depends on its structure: bonds 0.02 Å shorter moved one molecule's Hf 4f by 0.22 eV.", "substrate": {"about": "Its own lines are of a hole in a supercell of 96 atoms of the bulk crystal, at the slab's calculated lattice. The scales' crystals have lattices of their own, so even a pure metal's line can differ a little from the one that sets its scale.", "binding_energy_eV": {"Ru 3d5/2": {"r²SCAN": 279.99, "RPBE": 280.0, "PBEsol": 279.99}}, "clean_face's_work_function_eV": {"r²SCAN": 5.21, "RPBE": 5.02, "PBEsol": 5.3}, "work_function_with_the_species_in_r²SCAN_eV": 3.73}, "lines": [{"line": "Pt 4f7/2", "atom": "Pt1", "which_is": "Pt in C8H13Pt, bonded to 7 C, and to 2 Ru of the surface", "atoms_like_it_with_itself": 1, "bond_lengths_ang": {"C": "2.08 to 2.44", "surface Ru": [2.76, 2.79]}, "height_over_the_clean_face's_outermost_heavy_atom_ang": 1.4, "binding_energy_eV": {"r²SCAN": 72.72, "RPBE": 72.56, "PBEsol": 72.49}, "shifts": [{"from": "free Pt(MeCp)Me3's Pt bonded to 8 C", "eV": {"r²SCAN": -1.06, "RPBE": -1.15, "PBEsol": -0.91}, "initial-state_part_in_r²SCAN_eV": 1.72, "final-state_part_in_r²SCAN_eV": -2.78}], "in_r²SCAN": {"bader_charge_without_and_with_the_hole_e": [0.24, 0.26], "species'_gain_of_bader_electrons_with_the_hole": 0.84, "correction_for_the_hole's_images_already_included_eV": 0.0}}, {"line": "C 1s", "atom": "C2", "which_is": "C in CH3, bonded to 3 H, and to Ru of the surface", "atoms_like_it_with_itself": 1, "bond_lengths_ang": {"H": [1.09, 1.09, 1.09], "surface Ru": [2.13]}, "height_over_the_clean_face's_outermost_heavy_atom_ang": 0.9, "binding_energy_eV": {"r²SCAN": 282.54, "RPBE": 282.66, "PBEsol": 282.69}, "shifts": [{"from": "free Pt(MeCp)Me3's C bonded to 3 H and Pt", "eV": {"r²SCAN": -1.53, "RPBE": -1.58, "PBEsol": -1.39}, "initial-state_part_in_r²SCAN_eV": 0.74, "final-state_part_in_r²SCAN_eV": -2.27}], "in_r²SCAN": {"bader_charge_without_and_with_the_hole_e": [-0.28, -1.13], "species'_gain_of_bader_electrons_with_the_hole": 0.7, "correction_for_the_hole's_images_already_included_eV": -0.01}}, {"line": "C 1s", "atom": "C3", "which_is": "C in C8H13Pt, bonded to H, 2 C and Pt", "atoms_like_it_with_itself": 4, "bond_lengths_ang": {"H": [1.08], "C": [1.42, 1.43], "Pt": [2.36]}, "height_over_the_clean_face's_outermost_heavy_atom_ang": 2.3, "binding_energy_eV": {"r²SCAN": 284.41, "RPBE": 284.43, "PBEsol": 284.51}, "shifts": [{"from": "free Pt(MeCp)Me3's C bonded to H, 2 C and Pt (the mean of 2 such atoms, at 290.23 eV in r²SCAN, which lie from 290.20 to 290.27)", "eV": {"RPBE": -0.71, "PBEsol": -0.54}, "initial-state_part_in_r²SCAN_eV": 1.47, "final-state_part_in_r²SCAN_eV": -2.08}], "in_r²SCAN": {"bader_charge_without_and_with_the_hole_e": [-0.14, -1.24], "species'_gain_of_bader_electrons_with_the_hole": 0.68, "range_of_the_like_atoms'_initial-state_shifts_from_this_one_eV": [-0.11, 0.24], "correction_for_the_hole's_images_already_included_eV": -0.03}}, {"line": "C 1s", "atom": "C4", "which_is": "C in C8H13Pt, bonded to 3 H and Pt", "atoms_like_it_with_itself": 2, "bond_lengths_ang": {"H": [1.09, 1.09, 1.09], "Pt": [2.08]}, "height_over_the_clean_face's_outermost_heavy_atom_ang": 1.8, "binding_energy_eV": {"r²SCAN": 283.65, "RPBE": 283.69, "PBEsol": 283.69}, "shifts": [{"from": "free Pt(MeCp)Me3's C bonded to 3 H and Pt", "eV": {"r²SCAN": -0.42, "RPBE": -0.55, "PBEsol": -0.39}, "initial-state_part_in_r²SCAN_eV": 1.68, "final-state_part_in_r²SCAN_eV": -2.1}], "in_r²SCAN": {"bader_charge_without_and_with_the_hole_e": [-0.16, -1.08], "range_of_the_like_atoms'_initial-state_shifts_from_this_one_eV": [0.0, 0.05], "correction_for_the_hole's_images_already_included_eV": -0.03}}, {"line": "C 1s", "atom": "C5", "which_is": "C in C8H13Pt, bonded to 3 C and Pt", "atoms_like_it_with_itself": 1, "bond_lengths_ang": {"C": [1.42, 1.43, 1.49], "Pt": [2.43]}, "height_over_the_clean_face's_outermost_heavy_atom_ang": 3.3, "binding_energy_eV": {"r²SCAN": 284.8, "RPBE": 284.8, "PBEsol": 284.93}, "shifts": [{"from": "free Pt(MeCp)Me3's C bonded to 3 C and Pt", "eV": {"r²SCAN": -0.53, "RPBE": -0.63, "PBEsol": -0.45}, "initial-state_part_in_r²SCAN_eV": 1.58, "final-state_part_in_r²SCAN_eV": -2.11}], "in_r²SCAN": {"bader_charge_without_and_with_the_hole_e": [-0.08, -1.21], "species'_gain_of_bader_electrons_with_the_hole": 0.75, "correction_for_the_hole's_images_already_included_eV": -0.05}}, {"line": "C 1s", "atom": "C6", "which_is": "C in C8H13Pt, bonded to 3 H and C", "atoms_like_it_with_itself": 1, "bond_lengths_ang": {"H": [1.09, 1.09, 1.09], "C": [1.49]}, "height_over_the_clean_face's_outermost_heavy_atom_ang": 4.3, "doubt": "With a hole in every cell the work function is under 2 eV, so the species probably draws too many electrons. In one such test, putting the holes twice as far apart cut those by 30%, and the line by 0.11 eV. The hole draws much of an electron from the slab, although it lies over 4 Å above the surface. That state may be weak in a spectrum, whose main line would then lie higher.", "binding_energy_eV": {"r²SCAN": 285.69, "RPBE": 285.8, "PBEsol": 285.73}, "shifts": [{"from": "free Pt(MeCp)Me3's C bonded to 3 H and C", "eV": {"r²SCAN": 0.09, "RPBE": 0.09, "PBEsol": 0.23}, "initial-state_part_in_r²SCAN_eV": 1.48, "final-state_part_in_r²SCAN_eV": -1.39}], "in_r²SCAN": {"bader_charge_without_and_with_the_hole_e": [0.13, -1.11], "species'_gain_of_bader_electrons_with_the_hole": 0.68, "correction_for_the_hole's_images_already_included_eV": -0.28}}, {"line": "Ru 3d5/2", "atom": "Ru7", "which_is": "surface Ru bonded to O and 9 Ru, and to Pt of the species", "atoms_like_it_with_itself": 2, "bond_lengths_ang": {"O": [2.02], "Ru": "2.54 to 2.87", "species Pt": [2.79]}, "height_over_the_clean_face's_outermost_heavy_atom_ang": -1.1, "binding_energy_eV": {"r²SCAN": 280.2, "RPBE": 280.18, "PBEsol": 280.19}, "shifts": [{"from": "the substrate's own line", "eV": {"r²SCAN": 0.2, "RPBE": 0.18, "PBEsol": 0.2}, "initial-state_part_in_r²SCAN_eV": 0.23, "final-state_part_in_r²SCAN_eV": -0.03}], "in_r²SCAN": {"bader_charge_without_and_with_the_hole_e": [0.27, -0.06], "correction_for_the_hole's_images_already_included_eV": 0.0}}, {"line": "Ru 3d5/2", "atom": "Ru8", "which_is": "surface Ru bonded to 9 Ru, and to C of the species", "atoms_like_it_with_itself": 1, "bond_lengths_ang": {"Ru": "2.59 to 2.71", "species C": [2.13]}, "height_over_the_clean_face's_outermost_heavy_atom_ang": -1.2, "binding_energy_eV": {"r²SCAN": 279.61, "RPBE": 279.64, "PBEsol": 279.65}, "shifts": [{"from": "the substrate's own line", "eV": {"r²SCAN": -0.38, "RPBE": -0.35, "PBEsol": -0.35}, "initial-state_part_in_r²SCAN_eV": -0.35, "final-state_part_in_r²SCAN_eV": -0.03}], "in_r²SCAN": {"bader_charge_without_and_with_the_hole_e": [0.14, -0.2], "correction_for_the_hole's_images_already_included_eV": 0.0}}], "agreement_of_the_functionals": {"shifts_whose_sign_they_agree_on": 7, "shifts_whose_sign_they_disagree_on": 0, "other_shifts_within_0.1_eV_of_zero_in_one_or_more": 1, "their_mean_span": "0.14 eV, or 24% of the shifts' mean size"}, "clean_face's_top_atoms'_binding_energies_in_r²SCAN_eV": ["Ru bonded to O and 9 Ru, 1.1 Å deep: 280.10", "Ru bonded to 9 Ru, 1.2 Å deep: 279.49", "Ru bonded to 12 Ru, 3.2 Å deep: 280.20"], "structure": {"about": "In Å, with z along the outward normal. The atoms with lines are numbered, and the rest of the species and the slab's nearest atoms follow.", "cell_ang": [[10.788, 0.0, 0.0], [-5.394, 9.343, 0.0], [0.0, 0.0, 23.0]], "atoms": ["Pt1 0.00 0.00 0.00", "C2 4.73 3.54 -0.43", "C3 2.17 0.09 0.90", "C4 -1.99 -0.44 0.41", "C5 0.66 -1.34 1.92", "C6 -0.32 -1.91 2.88", "Ru7 0.59 1.16 -2.46", "Ru8 4.72 3.54 -2.56", "C 1.27 -0.05 1.99", "C 1.18 -1.99 0.77", "C 2.13 -1.13 0.15", "H 1.08 0.69 2.75", "H -1.04 -2.55 2.37", "H -0.86 -1.13 3.41", "H 0.20 -2.52 3.63", "H 0.92 -2.98 0.44", "H 2.88 -1.43 -0.58", "H 2.81 0.94 0.69", "H -2.19 -1.47 0.13", "H -2.71 0.23 -0.06", "H -2.09 -0.32 1.49", "H 5.63 3.04 -0.06", "H 4.71 4.57 -0.06", "H 3.84 3.02 -0.06", "C -0.59 1.95 0.42", "H 0.23 2.62 0.17", "H -1.50 2.25 -0.08", "H -0.77 1.97 1.50", "O 2.07 2.04 -1.40", "Ru 2.02 -1.12 -2.55", "O 7.40 2.00 -1.39", "O 4.71 -2.68 -1.37", "O 4.69 6.58 -1.40", "Ru -0.68 -1.04 -2.46", "Ru -1.98 1.18 -2.56", "Ru 6.09 4.33 -4.61", "Ru 0.65 -0.34 -4.58", "Ru 4.73 1.96 -4.61", "Ru 3.36 4.33 -4.62", "Ru -0.66 1.96 -4.61", "Ru 6.15 5.82 -2.54", "Ru 3.46 1.17 -2.53", "Ru -0.67 3.55 -2.60", "Ru 3.28 5.83 -2.53", "Ru 7.43 3.64 -2.52", "Ru 4.74 -1.04 -2.52", "Ru 2.02 3.65 -2.53", "Ru 5.99 1.15 -2.52", "Ru 2.02 1.98 -4.65", "Ru 8.69 5.82 -2.52", "Ru 7.42 -1.13 -2.60"]}, "run_times": ["the ground state of a slab in VASP, in PBEsol and then RPBE and then r²SCAN (94 atoms): 1,323 s on 16 vCPUs (AMD EPYC).", "a core hole of a slab in VASP, in PBEsol and then RPBE and then r²SCAN, 8 runs (94 atoms): 2,576 to 3,266 s each on 16 vCPUs (AMD EPYC)."]}